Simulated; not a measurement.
{"title": "Selective deposition: a molecule's loss from a full layer of Hthd [2,2,6,6-tetramethyl-3,5-heptanedione (enol)] on bare Ru(0001), by H₂O [water]", "notation": "A star marks what is bound to the surface. Where an atom or a bond is called the face's, it may be the layer's.", "scope": "Only a few sorts of loss were searched, and “the by-product” is whatever leaves the layer. The co-reactant has to react within the layer. Any that splits elsewhere on the metal and diffuses in is left out. No other isomer of what leaves was searched.", "series": [{"series": "Selective deposition: a molecule's loss from a layer of Hthd [2,2,6,6-tetramethyl-3,5-heptanedione (enol)] on each surface, by H₂O [water]", "what_changes": "the surface"}, {"series": "Selective deposition: a molecule's loss from a layer of each inhibitor on bare Ru(0001), by H₂O [water]", "what_changes": "the inhibitor"}, {"series": "Selective deposition: a molecule's loss from a layer of Hthd [2,2,6,6-tetramethyl-3,5-heptanedione (enol)] on bare Ru(0001), by each co-reactant", "what_changes": "the co-reactant"}], "method": {"slab": "The slab was cut from the bulk crystal, with 4 atomic layers. The lowest 2 are held at the bulk's places. Its pattern was then repeated in a wider cell. It carries a layer of C₁₁H₁₉O₂ from Hthd, held by C–Ru and O–Ru bonds (Hthd → C₁₁H₁₉O₂* + ½ H₂), with 3 in the cell, or 1.9 per nm². Learned potentials proposed that packing, and it's full by our own criterion. For each sort of loss up to three molecules were tried, from the half that the potential finds better held (or the nearest pairs, for a disulfide), and the easiest is given. A weaker one may go sooner, and the last ones later. For this record DFT relaxed all but the 50 held atoms of the slab's 196 (Ru₁₀₀C₃₃H₅₇O₆), in a periodic cell of 13.49 by 13.49 Å at 120° (1.57 nm²) that is 27.5 Å high.", "dft": "Plane-wave PAW DFT, with a cutoff of 540 eV (around which the plane waves fade out), a 2×2 mesh of k-points shifted from Γ by 0.5 and 0.5 of a step, Gaussian smearing of 0.2 eV and a dipole correction. Each gas is one molecule in a box, at the same cutoff. Structures were converged on r²SCAN+rVV10's own forces, to 0.03 eV/Å unless a doubt says otherwise, by our optimiser, in which a learned potential only chooses the next point. Each energy is then a single point with a search for lower electronic states, magnetic ones included. The values in optB88-vdW, rev-vdW-DF2 and RPBE are such single points on r²SCAN+rVV10's structures, and not those methods' own minima or saddles. RPBE has no dispersion term, so can put a state that dispersion binds, as it does a large adsorbed molecule, far too high.", "search_for_poses": "The bound state is the lowest unreacted one that the searches for reactions met, so only places near the reacting sites were tried.", "search_for_reactions": "The sorts of reaction were chosen by rule, from the molecule's groups and the face's sites. Each was searched with the potential PET-MAD (PET-MAD-S 1.6, learned from r²SCAN without spin), with D3(BJ) added, from many docked starts at a few sites of each kind, by climbing from half-made bonds and by driving them. DFT followed the likeliest paths of the likeliest sorts, going by their tops and by how firmly their products are held. A product is its own path's, and a lower one may lie at another site. A saddle has a negative curvature in DFT, and was followed down on both sides. No barrier was searched for between the gas, the bound state and a path's own start. A lower path, or another reaction altogether, may exist.", "warnings": "The optimiser's points go through the program's interface for dynamics, which can warn of a trajectory's energy whenever the search jumps to an unrelated structure. A real change of electronic state at a given structure shows against its single point, and is then listed as a doubt.", "states": "All of these are r²SCAN+rVV10's, unless a key names another method. An atom's number is its place in the cell, and a bonded neighbour is any atom within about 1.3 times the sum of the covalent radii, which at a saddle can be a mere contact. Energies count from the surface before the step, with any arriving gas far away. An imaginary wavenumber is from DFT's curvature along a direction that the optimiser's model gave, so its size is a lower limit. Where a molecule has no bound empty level, its LUMO is a state of its box. A d band's centre is taken from 10 eV below the Fermi level to 5 eV above. The dipole is the whole cell's, and is positive where its positive end is on top. Lists of vibrations hold the other atoms still, and so can give a smaller imaginary one. Positions are those of the molecule and the atoms that hold it, with the vacuum along +z."}, "known_errors": ["This method's transition states missed our check against measurements: r²SCAN+rVV10 put 18 of 19, mostly of small molecules on silicon and metals, lower against the gas than experiments do, and was off by 0.38 eV on average (76% of their mean size, or 3.7 decades in a rate at 250 °C), and rev-vdW-DF2 by 0.30 eV (59%). A second check judged r²SCAN+rVV10's mean errors by pass marks that we fixed beforehand. Its measurements are mostly of small molecules, and its desorptions mostly of weakly bound ones, near 200 K. The 55 free-energy barriers to desorption from metals were 22% off, mostly too high, which passes, but is no better than guessing one value for all (rev-vdW-DF2 was 30% off, mostly too low, and misses). Without Au and Ag r²SCAN+rVV10's error is 32%, which would miss. The 31 on bare oxides and graphite were 18% off, which passes (rev-vdW-DF2 was 29% off, and misses). The 20 prefactors of desorption were 1.5 decades off, mostly too high, which only just passes, but is no better than guessing one value for all. The 16 free-energy barriers to a first reaction on metals were 26% off, mostly too low, which misses (rev-vdW-DF2 was 26% off, mostly too low, and misses). The 14 free-energy barriers to a layer's decomposition on metals were 51% off, mostly too high, which misses, and is no better than guessing one value for all (rev-vdW-DF2 was 50% off, and misses). The worst was four times too high, in a perfect layer that left its fragments no free site, and 3 more layers gave no value. The 10 chances that a precursor reacts at a collision were 4.2 decades off, too high in 8, which misses, and is no better than guessing one value for all (rev-vdW-DF2 was 4.0 decades off, too high in 8, and misses). About half of those references are our estimates from the dose that saturates a face, whereas the calculation is for its best site. The 12 chances that H₂ or CH₄ reacts at a collision with a metal were 1.6 decades off, too high in 12, which passes (rev-vdW-DF2 was 1.0 decades off, too high in 10, and passes). The 43 full layers' densities were 27% off, which misses. On metals the outcome was right for 42 of 43 molecules that react on heating, and 18 of 27 that leave whole, which misses. Another 5 of its slowest cases hadn't ended. No rate was checked for a precursor of Mo, Ru or Hf, on a native oxide, or for any precursor on a layer.", "Outside the rates, energies are electronic ones, extrapolated to no smearing, with no zero-point, thermal or entropy terms and no spin–orbit coupling. They hold for this slab and coverage, and the slab's size wasn't varied for this case.", "The layer is one small, perfect patch, and its neighbours' rearranging adds noise to every energy. A molecule beside a gap, a step or an earlier loss may go much sooner. One that has made further bonds to the face or to its neighbours, which this layer leaves out, may go much later.", "These are calculated steps on ideal slabs, and no forecast of whether or where a film grows, even where the methods agree. A rule that we built on such steps called 22 of 50 published cases of selective deposition rightly (44%), where always saying “no selectivity” gets 25."], "doubts": ["Some of these results are doubtful; see the notes after them."], "binding": {"reference": "The binding counts from another form of the surface, 0.09 eV below the prepared one in r²SCAN+rVV10, which was met in this search, so that the surface's own rearrangement isn't taken for binding. “The surface alone” below is that form, whose levels and dipole can differ from the prepared one's.", "value": {"quantity": "adsorption energy, which is negative where it binds. With its sign turned it's the barrier to desorption, if none lies in the way of adsorption", "eV": {"r²SCAN+rVV10": -1.38, "optB88-vdW": -1.23, "rev-vdW-DF2": -1.19, "RPBE": -0.41}, "agreement": "The slab's 3 methods with dispersion agree on the sign, and span 0.19 eV, or 14% of r²SCAN+rVV10's value. RPBE, without dispersion, has the same sign as r²SCAN+rVV10."}, "held_by": "1 bond between its O and the face's Ru and 2 hydrogen bonds between its H and the face's O", "shortest_distances_Å": {"its O to the face's Ru": 2.24, "its H to the face's O": 1.64}, "its_most_stretched_bond": "O–H, by 4%", "states": {"the surface alone": {"bonded_neighbours_Å": {"Ru80": "9 Ru at 2.55 to 2.72", "O109": "C108 1.34, Ru76 2.10"}, "bader_charges_e": {"Ru80": -0.01, "O109": -1.1}, "work_function_eV": 3.36, "d_band_centres_from_the_fermi_level_eV": {"Ru80": -1.7}, "dipole_e_Å": 1.53}, "the free molecule": {"bonded_neighbours_Å": {"O197": "H198 0.96, H199 0.96", "H198": "O197 0.96"}, "bader_charges_e": {"O197": -1.13, "H198": 0.57}, "homo_lumo_gap_eV": {"r²SCAN+rVV10": 7.22}}, "the bound molecule": {"bonded_neighbours_Å": {"Ru80": "O197 2.24, 9 Ru at 2.57 to 2.74", "O109": "C108 1.36, Ru76 2.15", "O197": "H199 0.98, H198 1.00, Ru80 2.24", "H198": "O197 1.00"}, "bader_charges_e": {"Ru80": 0.15, "O109": -1.15, "O197": -1.21, "H198": 0.65, "sum over the atoms from the gas": 0.06}, "work_function_eV": 3.3, "dipole_e_Å": 1.58}}, "vibrations": {"method": "r²SCAN+rVV10, harmonic, with imaginary wavenumbers written as negative", "moving_atoms": "H3O3", "zero_point_energy_less_the_reactants_eV": 0.13, "wavenumbers_per_cm": [3500, 3103, 3088, 1643, 1254, 972, 965, 836, 756, 732, 560, 499, 424, 351, 348, 284, 266, 184]}, "positions_Å": "Ru76 12.11 0.68 12.35; Ru80 14.81 0.80 12.35; C108 11.14 -1.13 14.40; O109 12.01 -0.08 14.35; O197 14.40 0.88 14.55; H198 13.57 0.34 14.65; H199 14.11 1.80 14.71"}, "reactions": [{"sort": "the group's replacement by the co-reactant", "equation": "C₁₁H₁₉O₂* + H₂O → Hthd + OH*", "reacting_bonds": {"where_the_path's_search_began": "at a Ru atom bonded to one O and nine Ru, for the second molecule that was tried", "bonds_to_form": ["H198–O109"], "bonds_to_break": ["O197–H198"], "pairs_that_the_search_drew_together": ["O197–Ru76"], "bonds_free_to_break_or_stay": ["O106–Ru96", "C107–Ru92", "C107–Ru97", "C108–Ru97", "O109–Ru76"]}, "outcome": "One saddle was found on the path.", "reference": "Its energies count from another form of the surface, 0.09 eV below the prepared one in r²SCAN+rVV10.", "values": [{"quantity": "barrier, from the bound molecule to the highest saddle", "eV": {"r²SCAN+rVV10": 0.54, "optB88-vdW": 0.53, "rev-vdW-DF2": 0.53, "RPBE": 0.52}, "agreement": "The slab's 3 methods with dispersion span 0.01 eV, or 2% of r²SCAN+rVV10's value."}, {"quantity": "energy of the highest saddle, from the reactants apart", "eV": {"r²SCAN+rVV10": -0.84, "optB88-vdW": -0.7, "rev-vdW-DF2": -0.66, "RPBE": 0.11}, "agreement": "The slab's 3 methods with dispersion agree on the sign, and span 0.18 eV, or 21% of r²SCAN+rVV10's value. RPBE, without dispersion, has the opposite sign to r²SCAN+rVV10."}, {"quantity": "reaction energy with all the products on the surface, from the reactants apart", "eV": {"r²SCAN+rVV10": -0.9, "optB88-vdW": -0.74, "rev-vdW-DF2": -0.72, "RPBE": 0.06}, "agreement": "The slab's 3 methods with dispersion agree on the sign, and span 0.18 eV, or 20% of r²SCAN+rVV10's value. RPBE, without dispersion, has the opposite sign to r²SCAN+rVV10."}, {"quantity": "reaction energy with the by-product in the gas, from the reactants apart", "eV": {"r²SCAN+rVV10": 0.75, "optB88-vdW": 0.5, "rev-vdW-DF2": 0.34, "RPBE": -3.16}, "agreement": "The slab's 3 methods with dispersion agree on the sign, and span 0.41 eV, or 55% of r²SCAN+rVV10's value. RPBE, without dispersion, has the opposite sign to r²SCAN+rVV10."}, {"quantity": "desorption energy of the by-product, which includes the surface's relaxation afterwards, with no barrier searched for", "eV": {"r²SCAN+rVV10": 1.65, "optB88-vdW": 1.24, "rev-vdW-DF2": 1.05, "RPBE": -3.22}, "agreement": "The slab's 3 methods with dispersion agree on the sign, and span 0.60 eV, or 36% of r²SCAN+rVV10's value. RPBE, without dispersion, has the opposite sign to r²SCAN+rVV10."}], "notes": ["The search met a form of the surface 0.09 eV below the one that it began from, and energies count from the lower. A state that doesn't share that form may be too high by about as much."], "states": [{"state": "the path's start", "is": "a minimum", "energy_eV": -1.38, "lengths_Å": {"H198–O109": 1.64, "O197–H198": 1.0, "O197–Ru76": 3.19, "O106–Ru96": 2.11, "C107–Ru92": 2.44, "C107–Ru97": 2.33, "C108–Ru97": 2.15, "O109–Ru76": 2.15}, "bonded_neighbours_Å": {"Ru76": "O109 2.15, 9 Ru at 2.56 to 2.83", "Ru92": "C105 2.19, C107 2.44, 9 Ru at 2.63 to 2.73", "Ru96": "O106 2.11, 9 Ru at 2.53 to 2.78", "Ru97": "C108 2.15, C107 2.33, 9 Ru at 2.59 to 2.78", "O106": "C105 1.38, Ru96 2.11, Ru91 2.31", "C107": "H123 1.08, C108 1.46, C105 1.46, Ru97 2.33, Ru92 2.44", "C108": "O109 1.36, C107 1.46, C110 1.55, Ru97 2.15", "O109": "C108 1.36, Ru76 2.15", "O197": "H199 0.98, H198 1.00, Ru80 2.24", "H198": "O197 1.00"}, "bader_charges_e": {"Ru76": 0.23, "Ru92": 0.08, "Ru96": 0.23, "Ru97": 0.11, "O106": -1.09, "C107": -0.19, "C108": 0.52, "O109": -1.15, "O197": -1.21, "H198": 0.65, "sum over the atoms from the gas": 0.06}, "work_function_eV": 3.3, "dipole_e_Å": 1.58, "other_bonds_since_the_reactants": "Ru80–O197 formed"}, {"state": "the saddle", "is": "a saddle", "energy_eV": -0.84, "lengths_Å": {"H198–O109": 0.98, "O197–H198": 1.89, "O197–Ru76": 2.67, "O106–Ru96": 2.08, "C107–Ru92": 2.42, "C107–Ru97": 2.25, "C108–Ru97": 2.19, "O109–Ru76": 3.0}, "angles_deg": {"O197–H198–O109": 132, "Ru76–O109–H198": 67}, "imaginary_wavenumber_per_cm": 82, "bonded_neighbours_Å": {"Ru76": "9 Ru at 2.56 to 2.77", "Ru92": "C105 2.18, C107 2.42, 9 Ru at 2.64 to 2.75", "Ru96": "O106 2.08, 9 Ru at 2.53 to 2.76", "Ru97": "C108 2.19, C107 2.25, 9 Ru at 2.63 to 2.76", "O106": "C105 1.36, Ru96 2.08", "C107": "H123 1.09, C108 1.46, C105 1.48, Ru97 2.25, Ru92 2.42", "C108": "O109 1.37, C107 1.46, C110 1.54, Ru97 2.19", "O109": "H198 0.98, C108 1.37", "O197": "H199 0.97, Ru80 2.03", "H198": "O109 0.98"}, "bader_charges_e": {"Ru76": 0.12, "Ru92": 0.09, "Ru96": 0.23, "Ru97": 0.1, "O106": -1.1, "C107": -0.2, "C108": 0.47, "O109": -1.19, "O197": -1.12, "H198": 0.64}, "work_function_eV": 3.38, "dipole_e_Å": 1.51, "other_bonds_since_the_reactants": "Ru80–O197 formed"}, {"state": "the path's end", "is": "a minimum", "energy_eV": -0.9, "lengths_Å": {"H198–O109": 0.98, "O197–H198": 1.67, "O197–Ru76": 2.24, "O106–Ru96": 2.09, "C107–Ru92": 2.38, "C107–Ru97": 2.21, "C108–Ru97": 2.22, "O109–Ru76": 3.27}, "bonded_neighbours_Å": {"Ru76": "O197 2.24, 9 Ru at 2.55 to 2.79", "Ru92": "C105 2.18, C107 2.38, 9 Ru at 2.63 to 2.76", "Ru96": "O106 2.09, 9 Ru at 2.53 to 2.74", "Ru97": "C107 2.21, C108 2.22, 9 Ru at 2.65 to 2.76", "O106": "C105 1.35, Ru96 2.09", "C107": "H123 1.09, C108 1.47, C105 1.49, Ru97 2.21, Ru92 2.38", "C108": "O109 1.36, C107 1.47, C110 1.54, Ru97 2.22", "O109": "H198 0.98, C108 1.36", "O197": "H199 0.97, Ru80 2.11, Ru76 2.24", "H198": "O109 0.98"}, "bader_charges_e": {"Ru76": 0.19, "Ru92": 0.1, "Ru96": 0.24, "Ru97": 0.1, "O106": -1.1, "C107": -0.23, "C108": 0.51, "O109": -1.21, "O197": -1.15, "H198": 0.65}, "work_function_eV": 3.38, "dipole_e_Å": 1.51, "other_bonds_since_the_reactants": "Ru80–O197 formed"}, {"state": "the surface after the step", "is": "a minimum", "lengths_Å": {"O197–Ru76": 2.14}, "bonded_neighbours_Å": {"Ru76": "O197 2.14, 9 Ru at 2.57 to 2.77", "Ru92": "9 Ru at 2.57 to 2.70", "Ru96": "9 Ru at 2.52 to 2.71", "Ru97": "9 Ru at 2.57 to 2.71", "O197": "H199 0.97, Ru76 2.14, Ru80 2.15"}, "bader_charges_e": {"Ru76": 0.2, "Ru92": -0.09, "Ru96": 0.0, "Ru97": -0.06, "O197": -1.12}, "work_function_eV": 3.56, "dipole_e_Å": 1.37, "other_bonds_since_the_reactants": "Ru80–O197 formed"}, {"state": "the leaving gas", "is": "a molecule of C₁₁H₂₀O₂", "lengths_Å": {"H198–O109": 1.04}, "bonded_neighbours_Å": {"O106": "C105 1.26", "C107": "H123 1.08, C108 1.38, C105 1.43", "C108": "O109 1.31, C107 1.38, C110 1.51", "O109": "H198 1.04, C108 1.31", "H198": "O109 1.04"}, "bader_charges_e": {"O106": -1.2, "C107": -0.06, "C108": 0.66, "O109": -1.2, "H198": 0.65}, "homo_lumo_gap_eV": {"r²SCAN+rVV10": 3.97}}], "vibrations_at_its_top": {"method": "r²SCAN+rVV10, harmonic, with imaginary wavenumbers written as negative", "moving_atoms": "C11H21O5", "zero_point_energy_less_the_reactants_eV": 0.07, "wavenumbers_per_cm": [3643, 3446, 3180, 3173, 3136, 3116, 3102, 3099, 3083, 3081, 3074, 3067, 3063, 3054, 3050, 3019, 3017, 2985, 2934, 2754, 2643, 1506, 1502, 1493, 1482, 1481, 1478, 1476, 1473, 1461, 1457, 1446, 1410, 1398, 1383, 1369, 1363, 1355, 1347, 1322, 1273, 1266, 1250, 1243, 1226, 1213, 1208, 1151, 1124, 1048, 1046, 1036, 1031, 1015, 1011, 995, 969, 966, 952, 949, 935, 927, 917, 904, 848, 827, 781, 766, 728, 681, 624, 604, 595, 557, 538, 522, 505, 478, 473, 458, 444, 436, 427, 416, 414, 388, 372, 370, 359, 355, 328, 320, 305, 277, 257, 256, 228, 214, 209, 196, 178, 163, 160, 150, 146, 121, 119, 113, 100, 86, -73]}, "positions_Å": {"the saddle": "Ru76 12.18 0.77 12.31; Ru80 14.79 0.79 12.32; Ru92 12.13 -3.92 12.39; Ru96 13.52 -1.62 12.28; Ru97 10.77 -1.53 12.41; C101 13.92 -5.16 15.42; C102 12.81 -4.15 15.64; C103 13.18 -3.22 16.82; C104 11.55 -4.92 16.02; C105 12.60 -3.24 14.41; O106 13.62 -2.36 14.22; C107 11.23 -2.69 14.28; C108 10.86 -1.32 14.60; O109 11.79 -0.41 15.04; C110 9.59 -1.08 15.43; C111 8.49 -2.10 15.27; C112 9.06 0.29 15.08; C113 9.96 -1.10 16.93; H114 13.58 -5.94 14.73; H115 14.17 -5.64 16.37; H116 14.82 -4.73 15.00; H117 13.25 -3.81 17.74; H118 12.43 -2.45 16.96; H119 14.13 -2.73 16.64; H120 10.77 -4.26 16.40; H121 11.79 -5.63 16.82; H122 11.17 -5.48 15.16; H123 10.45 -3.40 14.55; H124 8.77 -3.08 15.67; H125 7.58 -1.76 15.77; H126 8.20 -2.30 14.21; H127 8.26 0.59 15.76; H128 9.84 1.04 15.05; H129 8.52 0.23 14.09; H130 9.08 -0.84 17.52; H131 10.76 -0.39 17.16; H132 10.29 -2.09 17.24; O197 14.06 0.69 14.21; H198 12.69 -0.54 14.69; H199 13.83 1.57 14.54", "the surface after the step": "Ru76 12.17 0.73 12.32; Ru80 14.75 0.78 12.32; Ru92 12.14 -3.90 12.30; Ru96 13.49 -1.61 12.28; Ru97 10.77 -1.57 12.30; O197 13.47 0.63 14.03; H199 13.38 1.49 14.48"}}], "rates": {"about": "Rates are by transition-state theory, from each named method's energies on r²SCAN+rVV10's structures, with a value for each temperature. The spread is the range of the methods' logarithms. rev-vdW-DF2 and optB88-vdW are close kin, so their agreement shows little. Gases are ideal, with their translation, rigid rotation, symmetry number and spin. Calculated vibrations are r²SCAN+rVV10's harmonic ones, of the whole molecule and of the surface's light atoms that it engages. A small imaginary one counts as real, and any under 50 cm⁻¹ is raised to that. Every site is taken to cover 0.2 nm², to match the calculated one, to ignore its neighbours and to trap each molecule that strikes it while it's empty. Desorption follows from that by detailed balance. “At once” marks a constant over kT/h, about 10¹³ s⁻¹, where this theory fails and no spread is given. A reaction's rate is how fast an unreacted site is converted for good, if that were its only reaction. A layer's group that leaves as a molecule counts as lost only once it's in the gas. The rate includes the wait for a molecule, so it can't exceed the collisions, and methods that all reach that limit may still differ on the barrier. Tunnelling, other conformers and a weakly bound molecule's free gliding are left out, so the spread isn't the whole error. These are single steps on an ideal face, and not rates of growth.", "celsius": [150, 250, 350, 450], "gas_pressure_Pa": 10, "log10_collisions_with_a_site_per_second": [4.8, 4.7, 4.7, 4.7], "the_whole_molecule": {"vibrations": "calculated", "entropy_of_adsorption_J_per_mol_K_at_250_C_and_1_bar": -161, "desorption": {"log10_prefactor_per_second_at_250_C": 16.9, "arrhenius_activation_energy_eV_at_250_C": {"r²SCAN+rVV10": 1.28, "rev-vdW-DF2": 1.09, "optB88-vdW": 1.13}, "log10_rate_constant_per_second": {"r²SCAN+rVV10": [1.7, 4.6, 6.6, 8.0], "rev-vdW-DF2": [3.9, 6.4, 8.1, 9.3], "optB88-vdW": [3.5, 6.1, 7.8, 9.1], "spread": [2.2, 1.8, 1.5, 1.3]}}, "log10_share_of_sites_taken_if_it_did_not_react": {"r²SCAN+rVV10": [0.0, -0.2, -1.9, -3.3], "rev-vdW-DF2": [-0.1, -1.7, -3.4, -4.6], "optB88-vdW": [0.0, -1.4, -3.1, -4.4], "spread": [0.1, 1.5, 1.5, 1.3]}}, "reactions": [{"equation": "C₁₁H₁₉O₂* + H₂O → Hthd + OH*", "vibrations": "calculated", "over_its_transition_state_from_the_bound_molecule": {"log10_prefactor_per_second_at_250_C": 13.4, "arrhenius_activation_energy_eV_at_250_C": {"r²SCAN+rVV10": 0.52, "rev-vdW-DF2": 0.51, "optB88-vdW": 0.51}, "log10_rate_constant_per_second": {"r²SCAN+rVV10": [7.2, 8.4, 9.2, 9.8], "rev-vdW-DF2": [7.3, 8.5, 9.3, 9.8], "optB88-vdW": [7.4, 8.5, 9.3, 9.9], "spread": [0.2, 0.1, 0.1, 0.1]}}, "log10_reverse_rate_constant_per_second": {"r²SCAN+rVV10": [12.1, 12.3, 12.4, 12.5], "rev-vdW-DF2": [12.2, 12.3, 12.4, 12.5], "optB88-vdW": [12.4, 12.5, 12.6, 12.6], "spread": [0.3, 0.2, 0.2, 0.1]}, "desorption_of_its_by_product": {"log10_prefactor_per_second_at_250_C": 21.2, "arrhenius_activation_energy_eV_at_250_C": {"r²SCAN+rVV10": 1.66, "rev-vdW-DF2": 1.07, "optB88-vdW": 1.26}, "log10_rate_constant_per_second": {"r²SCAN+rVV10": [1.4, 5.2, 7.7, 9.5], "rev-vdW-DF2": [8.4, 10.9, 12.5, "at once"], "optB88-vdW": [6.1, 9.0, 11.0, 12.3], "spread": [7.0, 5.7, 4.8, null]}}, "log10_chance_that_a_colliding_molecule_reacts_before_it_leaves": {"r²SCAN+rVV10": [-5.3, -3.4, -2.1, -1.2], "rev-vdW-DF2": [-0.6, -0.1, -0.1, -0.1], "optB88-vdW": [-2.4, -1.0, -0.4, -0.2], "spread": [4.7, 3.3, 2.0, 1.1]}, "log10_rate_per_site_per_second": {"r²SCAN+rVV10": [-3.6, 1.0, 2.6, 3.4], "rev-vdW-DF2": [3.5, 4.6, 4.6, 4.5], "optB88-vdW": [1.1, 3.7, 4.3, 4.5], "spread": [7.1, 3.6, 2.0, 1.1]}}]}, "notes_on_the_results": {"doubts": ["The layer is crowded, in that its weakest molecule gains 1.6 eV less than a lone one in r²SCAN+rVV10. Any one molecule's loss can relieve that, so a fast loss may only thin the layer."]}, "run_times": ["r²SCAN+rVV10 relaxation, with the learned potential PET-MAD choosing the steps, 5 runs (166 to 199 atoms): 229 to 1,110 s each on 16 vCPUs (AMD EPYC, Intel Xeon).", "r²SCAN+rVV10 single point, with a search for lower electronic states, 8 runs (166 to 199 atoms): 1,595 to 6,756 s each on 16 vCPUs (AMD EPYC, Intel Xeon).", "r²SCAN+rVV10 relaxation of a molecule in the DFT code, with the learned potential PET-MAD choosing the steps (3 atoms): 14 s on 8 vCPUs (AMD EPYC).", "r²SCAN+rVV10 single point of a molecule in the DFT code, with a search for lower electronic states (3 atoms): 15 s on 8 vCPUs (AMD EPYC).", "search for the step's paths with the learned potential PET-MAD and D3(BJ) (199 atoms): 8,184 s on 32 vCPUs (AMD EPYC).", "r²SCAN+rVV10 search for saddles and their ends in the DFT code, with the learned potential PET-MAD choosing the steps (199 atoms): 18,138 s on 16 vCPUs (Intel Xeon).", "r²SCAN+rVV10 relaxation of a molecule in the DFT code, with the learned potential PET-MAD choosing the steps (33 atoms): 86 s on 16 vCPUs (Intel Xeon).", "r²SCAN+rVV10 single point of a molecule in the DFT code, with a search for lower electronic states (33 atoms): 81 s on 16 vCPUs (Intel Xeon).", "anneals by molecular dynamics, and relaxations with a learned potential, and not DFT (166 atoms): 71 s on one shared H100.", "rev-vdW-DF2 single point of a molecule in the DFT code, with a search for lower electronic states (3 atoms): 9 s on 8 vCPUs (AMD EPYC).", "optB88-vdW single point of a molecule in the DFT code, with a search for lower electronic states (3 atoms): 16 s on 8 vCPUs (AMD EPYC).", "RPBE single point of a molecule in the DFT code, with a search for lower electronic states (3 atoms): 6 s on 8 vCPUs (AMD EPYC).", "rev-vdW-DF2 single point of a molecule in the DFT code, with a search for lower electronic states (33 atoms): 28 s on 16 vCPUs (AMD EPYC).", "optB88-vdW single point of a molecule in the DFT code, with a search for lower electronic states (33 atoms): 71 s on 16 vCPUs (Intel Xeon).", "RPBE single point of a molecule in the DFT code, with a search for lower electronic states (33 atoms): 17 s on 16 vCPUs (AMD EPYC).", "rev-vdW-DF2 single point, with a search for lower electronic states (196 atoms): 940 s on 16 vCPUs (AMD EPYC).", "optB88-vdW single point, with a search for lower electronic states (196 atoms): 2,738 s on 16 vCPUs (Intel Xeon).", "RPBE single point, with a search for lower electronic states (196 atoms): 932 s on 16 vCPUs (AMD EPYC).", "rev-vdW-DF2 single points on 4 structures in the DFT code, with a search for lower electronic states (199 atoms): 11,960 s on 16 vCPUs (Intel Xeon).", "optB88-vdW single points on 4 structures in the DFT code, with a search for lower electronic states (199 atoms): 10,166 s on 16 vCPUs (Intel Xeon).", "RPBE single points on 4 structures in the DFT code, with a search for lower electronic states (199 atoms): 4,543 s on 16 vCPUs (AMD EPYC).", "r²SCAN+rVV10 force constants by finite differences in the DFT code, 16 runs (33 to 199 atoms): 1,313 to 16,696 s each on 16 vCPUs (AMD EPYC, Intel Xeon).", "r²SCAN+rVV10 force constants by finite differences in the DFT code (3 atoms): 57 s on 8 vCPUs (AMD EPYC)."]}